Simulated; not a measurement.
{"formula": "Ba2CrO4", "space_group": "Pnma", "property": "pair of antisites", "of": {"defect": "Ba and Cr on each other's sites", "ends_as": "another defect, in which an exchanged atom lies far from the site that it was given", "charge": 0}, "method": {"name": "r²SCAN+U (U = 1 eV on Cr) supercell, relaxed in a fixed cell", "program": "dft", "known_error": "It wasn't checked against measurement; in our tests larger cells changed it by up to 0.52 eV, and may change it by more where the two atoms aren't neighbours or leave their sites."}, "notes": ["Two nearby atoms of unlike elements, from among Ba and Cr, were exchanged in a ferrimagnetic supercell of 112 atoms that repeats every 13.0 Å, and all atoms were relaxed in the fixed cell.", "Only the neutral defect was calculated, though in a crystal with a gap a charged one may cost less.", "An element's sites are numbered in the order in which the structure lists them.", "The remaining notes are on the crystal's structure and ground state.", "In our tests on oxides, the gap in r²SCAN with a U missed measured ones by 0.5 eV on average, and was about as often too wide as too narrow.", "r²SCAN+U can choose the wrong magnetic order, or give one to a crystal that really has none."], "caution": "Some of these results are doubtful; see the notes after them.", "values": {"energy_to_exchange_two_nearby_atoms_eV": 5.25}, "structure": {"cell": {"a": 7.637, "b": 5.9, "c": 10.526}, "sites": [["Ba", "4c", 0.0059, 0.25, 0.1961], ["Ba", "4c", 0.3494, 0.25, 0.9262], ["Cr", "4c", 0.2816, 0.25, 0.5783], ["O", "4c", 0.0107, 0.25, 0.9197], ["O", "4c", 0.1888, 0.25, 0.4217], ["O", "8d", 0.1915, 0.0046, 0.648]], "relaxed_in": "r²SCAN+U (U = 1 eV on Cr)", "starting_structure": "a calculated one from the Materials Project"}, "ground_state": {"method": "r²SCAN+U", "program": "dft", "energy_above_hull_meV_per_atom": 0, "magnetic_order": "ferrimagnetic", "kind_of_order_is_decided_in_this_method": false}, "notes_on_the_results": {"notes": ["Those differ slightly, which adds to the error of any difference between the runs, and can by itself fail a check.", "The cheapest pair is Ba2–Cr (3.30 Å), whose exchange takes 5.25 eV.", "The exchanged Cr ends 1.2 Å and the exchanged Ba ends 1.1 Å from the site that it was given, so the energy is that of what the swap turns into, and not of a plain pair of antisites. The distances that shorten by 0.4 Å or more, to under 3.6 Å, are 1 Ba–Ba from 3.70 to 3.24 Å, 2 Ba–O from 2.96 to 2.55 Å, 3 Cr–O from 3.07 to 1.90 Å, 1 Ba–Cr from 4.15 to 3.30 Å, 2 Ba–Cr from 4.05 to 3.33 Å, 2 Cr–O from 2.79 to 2.10 Å and 14 more, which may include new bonds. In all, 2 Ba, 1 Cr and 2 O move by 0.6 to 1.2 Å.", "The exchanged atoms' moments: Cr +2.3 μB, against +1.5 on its own site. Each is counted in a sphere whose size follows the atom's shortest bond, so part of a change can come from that. The crystal's gap in r²SCAN+U is 1.83 eV, and the swap leaves 1.0 empty states in it, about 0.3 eV above the valence band, and 1.0 empty states in it, about 1.3 eV above the valence band.", "With a U, electrons can settle in several states. Those beside the swap weren't fully searched, and no start moved an electron between atoms, so a lower state may have been missed.", "A learned potential (PET-OMat) finds the crystal itself ready to distort, which may be its own error, so DFT started from the undistorted crystal. Other minima weren't looked for, and one may be lower. Also relaxed: Ba2–Cr (3.50 Å), 0.23 eV higher; Ba1–Cr (4.38 Å), 0.44 eV higher; another Ba1–Cr (4.38 Å), 0.45 eV higher; a third Ba1–Cr (4.38 Å), 0.46 eV higher; a fourth Ba1–Cr (4.38 Å), 0.47 eV higher; Ba1–Cr (3.59 Å), 0.52 eV higher; another Ba1–Cr (3.59 Å), 0.52 eV higher; a third Ba1–Cr (3.59 Å), 0.53 eV higher; a fourth Ba1–Cr (3.59 Å), 0.60 eV higher; Ba1–Cr (4.54 Å), 1.06 eV higher; another Ba1–Cr (4.54 Å), 1.08 eV higher; a third Ba1–Cr (4.54 Å), 1.10 eV higher; and 23 more.", "The remaining notes are on the crystal's structure and ground state.", "The magnetic order is undecided, since the lowest states are too close to rank with confidence.", "The gap depends on the order: in r²SCAN+U and on the same k-points, another state, with opposed spins and no net moment, has a gap that is 0.08 eV wider."]}, "run_times": {"this_property": ["The learned potential PET-OMat, relaxations of a supercell with an antisite pair (112 atoms, 36 defect positions): 5.8 min on 16 vCPUs (AMD EPYC).", "r²SCAN+U relaxation in a fixed cell, 52 runs (112 atoms, 4 k-points, spin-polarised): from 1.7 min (7 steps) to 37 min (49 steps) on 16 vCPUs, summing to 13 h.", "r²SCAN+U single point, 2 runs (112 atoms, 4 k-points, spin-polarised): 5.8 to 6.2 min each on 16 vCPUs (Intel Xeon).", "r²SCAN+U single point (28 atoms, 16 k-points, spin-polarised): 36 s on 4 vCPUs (Intel Xeon).", "r²SCAN+U single point, 84 runs (spin-polarised): from 22 s (28 atoms, 32 k-points) to 7.2 min (112 atoms, 4 k-points) on 16 vCPUs (Intel Xeon), summing to 3.4 h.", "Together these used 260 vCPU-hours.", "Its runs, timed or not, include those on the perfect crystal."]}}